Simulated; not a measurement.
{"formula": "MnTi2S6", "space_group": "P-3m1", "property": "magnetic ordering temperature, exchange couplings and magnons", "method": {"name": "r²SCAN+rVV10 fit to collinear orders' energies, with a classical Monte Carlo", "program": "The DFT code and UppASD 6.0.2", "known_error": "On insulators in our tests, it came within a quarter of the measured ordering temperature for 8 of 17, and was mostly too high."}, "notes": ["These values belong to the calculated collinear order, which may well not be the real one, and another order would have others.", "The couplings are from the energies of collinear orders, with the relaxed crystal held. 14 runs were made, in cells of up to 36 atoms. The k-meshes have 28 to 81 points.", "The model leaves out anisotropy, which can hold a collinear order against a small gain.", "The Curie–Weiss temperature is much rougher than an ordering temperature, and can have the wrong sign where couplings compete.", "A coupling's neighbours are the number of such pairs that an atom of its first site has, on average.", "With the same couplings, quantum spins S would have mean-field and Curie–Weiss temperatures (S + 1)/S times as large as these classical ones.", "For Cr, Mn, Fe and Ni, r²SCAN's couplings are about 1.2 to 2.2 times too strong (judging by Alaei et al., arXiv:2504.15764). Classical spins order too low, which partly hides that in the temperature.", "The remaining notes are on the crystal's structure and ground state.", "r²SCAN+rVV10 can choose the wrong magnetic order, or give one to a crystal that really has none."], "caution": "Some of these results are doubtful; see the notes after them.", "structure": {"cell": {"a": 3.395, "c": 17.052}, "sites": [["Mn", "1a", 0, 0, 0], ["Ti", "2c", 0, 0, 0.3312], ["S", "2d", "1/3", "2/3", 0.0756], ["S", "2d", "1/3", "2/3", 0.414], ["S", "2d", "1/3", "2/3", 0.7516]], "relaxed_in": "r²SCAN+rVV10", "starting_structure": "a calculated one, made by putting other elements into a structure from the Materials Project or the Crystallography Open Database and relaxing it with the learned potential PET-OMat"}, "values": {"curie_temperature_K": null, "mean_field_temperature_K": 226, "curie_weiss_temperature_K": 224, "model_keeps_the_order": false, "magnon_bandwidth_meV": null, "mean_spins_with_what_they_induce_μB": {"Mn": 3.0}, "chief_couplings": [{"pair": "Mn–Mn", "distance_Å": 3.4, "neighbours": 6, "J_meV": 13.6}, {"pair": "Mn–Mn", "distance_Å": 6.79, "neighbours": 6, "J_meV": -3.9}]}, "ground_state": {"method": "r²SCAN+rVV10", "program": "dft", "energy_above_hull_meV_per_atom": 1, "magnetic_order": "ferromagnetic", "kind_of_order_is_decided_in_this_method": false}, "notes_on_the_results": {"notes": ["They are fitted to E = −Σ J e·e over pairs of unit vectors, so a positive J favours parallel spins. There are 4 couplings, out to 17.1 Å, which take in those of longer bonds. Of the couplings, 2 are too small to tell from none, and taken as none. The fit misses the energies by 0.09 meV per spin, where those energies span 54 meV per spin.", "All of one atom's couplings add up to: Mn +57.9 meV.", "Cooled in UppASD, the model ends in a spiral or canted state, 0.26 meV per spin below this order. That gain is 0.9% of the cooled state's energy. In that state the Mn–Mn pairs at 3.40 Å that are parallel in this order have a mean cosine of +0.92, and the Mn–Mn pairs at 6.79 Å that are parallel in this order have a mean cosine of +0.69.", "In a classical Monte Carlo (UppASD) the cooled state orders at 96 K, against 226 K in mean field. Since that state isn't the collinear order that was calculated, only the mean-field figure, which is nearly the same for both, is given as a value. In two directions or three the order has next to no stiffness against a slow twist, since its couplings are weak there, or cancel. The Monte Carlo's figure then rests on what little holds the order together, and on the shape of the sample that was simulated, so it isn't given as a value. Whether and where the real crystal orders would also depend on quantum fluctuations and on the anisotropy, which is left out.", "The remaining notes are on the crystal's structure and ground state.", "The magnetic order is undecided, since the lowest states are too close to rank with confidence.", "Calculated moments can open a gap as narrow as this crystal's in one that is really a metal, as r²SCAN's do in TaSe₂, though a real gap may also be wider."]}, "run_times": {"this_property": ["r²SCAN+rVV10 single point, 14 runs (spin-polarised): from 8 s (18 atoms, 81 k-points) to 22 s (36 atoms, 28 k-points) on 16 vCPUs (AMD EPYC), summing to 3.4 min.", "UppASD, classical Heisenberg Monte Carlo temperature scan with the model's ground state (1 spin and 6 couplings per cell, supercells of some thousands of spins): 38 s on 16 vCPUs (AMD EPYC).", "Together these used 64 vCPU-minutes."]}}